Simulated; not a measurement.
{"formula": "MnP2O6", "space_group": "C2/c", "property": "Raman spectrum", "method": {"name": "harmonic modes at Γ, from force constants by displacements in r²SCAN+U, and Raman tensors by perturbation theory in PBEsol, with Placzek's formula for a powder's areas at 532 nm and 300 K, off resonance", "program": "The DFT code, with our own scripts for the modes, their symmetries and their areas", "known_error": "In our tests on 11 magnets with a gap, ten of them with a U, half of 62 measured Raman lines were met within 1.2%, and nine in ten within 3.8%."}, "notes": ["Strongest means of largest area. Widths aren't calculated, and a narrow line may stand taller.", "At third order the DFT code takes a magnet only in a GGA without a U, whose gap is usually far too narrow, and the response may then be several times too large. So the lines' areas, the permittivity and any longitudinal frequency are unsettled, and nothing that rests on them counts as a value.", "Only a few kinds of bond are examined in naming a mode's motion, so it may also stretch others.", "The magnetic order has less symmetry than the atoms, and the modes are averaged over its domains, so any splitting that it causes is left out.", "Scattering by magnons is left out.", "The remaining notes are on the crystal's structure and ground state.", "In our tests on oxides of divalent Mn or Ni, the gap in r²SCAN with a U was mostly too narrow, by up to 1.8 eV.", "r²SCAN+U can choose the wrong magnetic order, or give one to a crystal that really has none."], "caution": "Some of these results are doubtful; see the notes after them.", "structure": {"cell": {"a": 12.113, "b": 8.47, "c": 10.245, "beta": 119.44}, "sites": [["Mn", "4c", 0.25, 0.25, 0], ["Mn", "4e", 0, 0.5442, 0.25], ["P", "8f", 0.0091, 0.2335, 0.4782], ["P", "8f", 0.1938, 0.0069, 0.6943], ["O", "8f", 0.0343, 0.372, 0.4104], ["O", "8f", 0.0455, 0.257, 0.9189], ["O", "8f", 0.0792, 0.1128, 0.1525], ["O", "8f", 0.1378, 0.1354, 0.563], ["O", "8f", 0.2045, 0.423, 0.8229], ["O", "8f", 0.2282, 0.0775, 0.8406]], "relaxed_in": "r²SCAN+U (U = 1.7 eV on Mn)", "starting_structure": "a measured one from the Crystallography Open Database"}, "values": {"lines_allowed_by_symmetry": 51, "strongest_line_cm-1": null, "strongest_line_percent_of_area": null, "strongest_line_efficiency_1e-9_per_cm_per_sr": null, "total_efficiency_1e-9_per_cm_per_sr": null, "lines": [{"frequency_cm-1": 52, "symmetry": "Ag", "area_percent_of_strongest": null, "kinetic_energy_and_motion": "O 94%; bends P₄O₁₂ groups"}, {"frequency_cm-1": 62, "symmetry": "Bg", "area_percent_of_strongest": null, "kinetic_energy_and_motion": "O 89%; bends P₄O₁₂ groups"}, {"frequency_cm-1": 80, "symmetry": "Ag", "area_percent_of_strongest": null, "kinetic_energy_and_motion": "O 72%, P 26%; turns P₄O₁₂ groups"}, {"frequency_cm-1": 94, "symmetry": "Bg", "area_percent_of_strongest": null, "kinetic_energy_and_motion": "O 67%, P 26%; turns P₄O₁₂ groups"}, {"frequency_cm-1": 114, "symmetry": "Bg", "area_percent_of_strongest": null, "kinetic_energy_and_motion": "O 68%, P 18%; turns P₄O₁₂ groups"}, {"frequency_cm-1": 136, "symmetry": "Ag", "area_percent_of_strongest": null, "kinetic_energy_and_motion": "O 49%, Mn 31%, P 20%; turns P₄O₁₂ groups"}, {"frequency_cm-1": 141, "symmetry": "Bg", "area_percent_of_strongest": null, "kinetic_energy_and_motion": "Mn 43%, O 38%, P 18%"}, {"frequency_cm-1": 157, "symmetry": "Bg", "area_percent_of_strongest": null, "kinetic_energy_and_motion": "O 58%, Mn 33%; bends P₄O₁₂ groups"}, {"frequency_cm-1": 162, "symmetry": "Ag", "area_percent_of_strongest": null, "kinetic_energy_and_motion": "O 60%, P 21%, Mn 19%"}, {"frequency_cm-1": 177, "symmetry": "Bg", "area_percent_of_strongest": null, "kinetic_energy_and_motion": "O 65%, Mn 19%, P 16%; bends P₄O₁₂ groups"}, {"frequency_cm-1": 192, "symmetry": "Ag", "area_percent_of_strongest": null, "kinetic_energy_and_motion": "O 58%, Mn 28%"}, {"frequency_cm-1": 195, "symmetry": "Bg", "area_percent_of_strongest": null, "kinetic_energy_and_motion": "O 59%, Mn 31%"}, {"frequency_cm-1": 198, "symmetry": "Ag", "area_percent_of_strongest": null, "kinetic_energy_and_motion": "O 80%, P 15%; bends P₄O₁₂ groups"}, {"frequency_cm-1": 211, "symmetry": "Ag", "area_percent_of_strongest": null, "kinetic_energy_and_motion": "O 79%, P 21%; bends P₄O₁₂ groups"}, {"frequency_cm-1": 229, "symmetry": "Bg", "area_percent_of_strongest": null, "kinetic_energy_and_motion": "O 59%, Mn 31%"}, {"frequency_cm-1": 265, "symmetry": "Ag", "area_percent_of_strongest": null, "kinetic_energy_and_motion": "O 74%, P 19%; bends P₄O₁₂ groups"}, {"frequency_cm-1": 267, "symmetry": "Bg", "area_percent_of_strongest": null, "kinetic_energy_and_motion": "O 75%, P 19%; bends P₄O₁₂ groups"}, {"frequency_cm-1": 306, "symmetry": "Bg", "area_percent_of_strongest": null, "kinetic_energy_and_motion": "O 87%; bends P₄O₁₂ groups"}, {"frequency_cm-1": 320, "symmetry": "Ag", "area_percent_of_strongest": null, "kinetic_energy_and_motion": "O 92%; bends P₄O₁₂ groups"}, {"frequency_cm-1": 330, "symmetry": "Ag", "area_percent_of_strongest": null, "kinetic_energy_and_motion": "O 91%; bends P₄O₁₂ groups"}, {"frequency_cm-1": 333, "symmetry": "Bg", "area_percent_of_strongest": null, "kinetic_energy_and_motion": "O 83%; bends P₄O₁₂ groups"}, {"frequency_cm-1": 372, "symmetry": "Ag", "area_percent_of_strongest": null, "kinetic_energy_and_motion": "O 81%, P 19%; bends P₄O₁₂ groups"}, {"frequency_cm-1": 376, "symmetry": "Bg", "area_percent_of_strongest": null, "kinetic_energy_and_motion": "O 79%, P 19%; bends P₄O₁₂ groups"}, {"frequency_cm-1": 393, "symmetry": "Ag", "area_percent_of_strongest": null, "kinetic_energy_and_motion": "O 72%, P 25%; bends P₄O₁₂ groups"}, {"frequency_cm-1": 399, "symmetry": "Bg", "area_percent_of_strongest": null, "kinetic_energy_and_motion": "O 74%, P 25%; bends P₄O₁₂ groups"}, {"frequency_cm-1": 424, "symmetry": "Bg", "area_percent_of_strongest": null, "kinetic_energy_and_motion": "O 92%; bends P₄O₁₂ groups"}, {"frequency_cm-1": 434, "symmetry": "Ag", "area_percent_of_strongest": null, "kinetic_energy_and_motion": "O 95%; bends P₄O₁₂ groups"}, {"frequency_cm-1": 443, "symmetry": "Bg", "area_percent_of_strongest": null, "kinetic_energy_and_motion": "O 54%, P 46%; bends P₄O₁₂ groups"}, {"frequency_cm-1": 445, "symmetry": "Ag", "area_percent_of_strongest": null, "kinetic_energy_and_motion": "O 54%, P 46%; bends P₄O₁₂ groups"}, {"frequency_cm-1": 494, "symmetry": "Ag", "area_percent_of_strongest": null, "kinetic_energy_and_motion": "O 69%, P 30%; bends P₄O₁₂ groups"}, {"frequency_cm-1": 524, "symmetry": "Bg", "area_percent_of_strongest": null, "kinetic_energy_and_motion": "O 73%, P 25%; bends P₄O₁₂ groups"}, {"frequency_cm-1": 557, "symmetry": "Ag", "area_percent_of_strongest": null, "kinetic_energy_and_motion": "O 79%, P 21%; bends P₄O₁₂ groups"}, {"frequency_cm-1": 561, "symmetry": "Bg", "area_percent_of_strongest": null, "kinetic_energy_and_motion": "O 82%, P 17%; bends P₄O₁₂ groups"}, {"frequency_cm-1": 585, "symmetry": "Bg", "area_percent_of_strongest": null, "kinetic_energy_and_motion": "O 84%, P 16%; bends P₄O₁₂ groups"}, {"frequency_cm-1": 593, "symmetry": "Ag", "area_percent_of_strongest": null, "kinetic_energy_and_motion": "O 83%, P 16%; bends P₄O₁₂ groups"}, {"frequency_cm-1": 651, "symmetry": "Bg", "area_percent_of_strongest": null, "kinetic_energy_and_motion": "O 51%, P 48%; stretches P–O symmetrically"}, {"frequency_cm-1": 667, "symmetry": "Ag", "area_percent_of_strongest": null, "kinetic_energy_and_motion": "O 53%, P 47%; stretches P–O symmetrically"}, {"frequency_cm-1": 776, "symmetry": "Ag", "area_percent_of_strongest": null, "kinetic_energy_and_motion": "P 73%, O 27%; stretches P–O"}, {"frequency_cm-1": 800, "symmetry": "Bg", "area_percent_of_strongest": null, "kinetic_energy_and_motion": "P 73%, O 27%; stretches P–O"}, {"frequency_cm-1": 907, "symmetry": "Bg", "area_percent_of_strongest": null, "kinetic_energy_and_motion": "O 88%; stretches P–O antisymmetrically"}, {"frequency_cm-1": 907, "symmetry": "Ag", "area_percent_of_strongest": null, "kinetic_energy_and_motion": "O 87%; stretches P–O antisymmetrically"}, {"frequency_cm-1": 1040, "symmetry": "Ag", "area_percent_of_strongest": null, "kinetic_energy_and_motion": "O 69%, P 31%; stretches P–O"}, {"frequency_cm-1": 1047, "symmetry": "Bg", "area_percent_of_strongest": null, "kinetic_energy_and_motion": "O 73%, P 27%; stretches P–O"}, {"frequency_cm-1": 1061, "symmetry": "Ag", "area_percent_of_strongest": null, "kinetic_energy_and_motion": "O 97%; stretches P–O"}, {"frequency_cm-1": 1070, "symmetry": "Bg", "area_percent_of_strongest": null, "kinetic_energy_and_motion": "O 91%; stretches P–O"}, {"frequency_cm-1": 1130, "symmetry": "Bg", "area_percent_of_strongest": null, "kinetic_energy_and_motion": "O 68%, P 32%; stretches P–O"}, {"frequency_cm-1": 1149, "symmetry": "Ag", "area_percent_of_strongest": null, "kinetic_energy_and_motion": "O 66%, P 34%; stretches P–O"}, {"frequency_cm-1": 1265, "symmetry": "Ag", "area_percent_of_strongest": null, "kinetic_energy_and_motion": "O 60%, P 40%; stretches P–O"}, {"frequency_cm-1": 1268, "symmetry": "Bg", "area_percent_of_strongest": null, "kinetic_energy_and_motion": "O 59%, P 41%; stretches P–O antisymmetrically"}, {"frequency_cm-1": 1293, "symmetry": "Ag", "area_percent_of_strongest": null, "kinetic_energy_and_motion": "O 59%, P 41%; stretches P–O antisymmetrically"}, {"frequency_cm-1": 1322, "symmetry": "Bg", "area_percent_of_strongest": null, "kinetic_energy_and_motion": "O 58%, P 42%; stretches P–O antisymmetrically"}], "optical_modes_by_where_symmetry_allows_them": {"Raman": "25Ag + 26Bg", "infrared": "27Au + 27Bu"}, "mean_electronic_permittivity_in_PBEsol": null}, "ground_state": {"method": "r²SCAN+U", "program": "dft", "energy_above_hull_meV_per_atom": 0, "magnetic_order": "ferrimagnetic", "kind_of_order_is_decided_in_this_method": false}, "notes_on_the_results": {"notes": ["By the unsettled areas, the line of largest area, at 667 cm⁻¹ and of symmetry Ag, has an efficiency of 106 × 10⁻⁹ per cm and steradian, and 20% of the area of all the lines. Together, they have 531 × 10⁻⁹ per cm and steradian.", "The line at 1149 cm⁻¹ is 100% as strong as the strongest, so a small error could make them change places.", "In the vibration at 667 cm⁻¹, with the largest move of an atom taken as 0.1 Å, the first-order changes of length include +0.01 to +0.10 Å for P–O (1.47 to 1.60 Å long, and changing most at 1.60) and −0.07 to −0.01 Å for Mn–O (2.08 to 2.28 Å long, and changing most at 2.18).", "For the three strongest lines by the unsettled areas, the sites with at least 15% of the kinetic energy are: P1 (26%) and P2 (20%) in the Ag line at 667 cm⁻¹; O5 (33%), O2 (28%), P2 (17%) and P1 (16%) in the Ag line at 1149 cm⁻¹; O6 (56%) and P2 (40%) in the Ag line at 1265 cm⁻¹. An element's sites are numbered in the structure's order.", "With a least direct gap of only 2.36 eV in PBEsol, the Raman strengths are rough, and in our test a gap of 1.2 eV gave ZnO the wrong strongest line. They grow fast as a gap narrows, so any error in the gap shows in them, and a laser of 2.33 eV that is near the real gap, or above it, gives other strengths, by resonance.", "A separate calculation of its harmonic spectrum, by frozen waves, found no imaginary mode at its own wavevectors.", "The remaining notes are on the crystal's structure and ground state.", "The magnetic order is undecided, since the lowest states are too close to rank with confidence.", "The gap depends on the order: in r²SCAN+U and on the same k-points, another state, with opposed spins and no net moment, has a gap that is 0.14 eV wider."]}, "run_times": {"this_property": ["r²SCAN+U finite-difference Γ-point phonons with their ground state (36 atoms, 18 k-points, spin-polarised): 37 min on 16 vCPUs (AMD EPYC).", "PBEsol single point, 2 runs (36 atoms, spin-polarised): 9 s (18 k-points) and 31 s (100 k-points) on 16 vCPUs (AMD EPYC).", "PBEsol DFPT Raman tensors and χ⁽²⁾ with their ground state (36 atoms, 3×3×3 k-mesh, 4×4×4 k-mesh for the field's response in a reduced basis, spin-polarised): 70 min on 16 vCPUs (AMD EPYC).", "PBEsol single point with band energies, 2 runs (36 atoms, 100 k-points, spin-polarised): 49 s (bands at 72 k-points) and 60 s (bands at 60 k-points) on 16 vCPUs (AMD EPYC).", "Together these used 29 vCPU-hours."]}}